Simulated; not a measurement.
{"formula": "LuPtBi", "space_group": "F-43m", "property": "the elastic constants, and the bulk, shear and Young's moduli, in a hybrid", "method": {"name": "small strains in a hybrid, starting from the crystal as relaxed in r²SCAN0", "program": "dft", "run_in": "r²SCAN0", "as_run": ["The DFT code strained the relaxed crystal in r²SCAN0. Its stresses are corrected for a coarse k-mesh by runs of r²SCAN. r²SCAN has next to no gap there, so a second coarse mesh checks that correction. With unscreened exchange a metal's shear constants may be further off."], "in_general": "The crystal is strained slightly along each independent direction, in the hybrid that relaxed it and its own magnetic order. Each cell's atoms are relaxed on a coarse k-mesh, and r²SCAN's change of stress on a fine one corrects for that, except in a magnetic or correlated insulator, or where a strain nearly closes r²SCAN's gap. The moduli are Hill's means at 0 K. The DFT code relaxes the crystal and each strained cell's atoms, and gives the stresses. Our own scripts combine them and fit the constants.", "caveats": ["Those differ slightly, which adds to the error of any difference between the runs, and can by itself fail a check."]}, "notes": ["The DFT code strained the relaxed crystal in r²SCAN0. Its stresses are corrected for a coarse k-mesh by runs of r²SCAN. r²SCAN has next to no gap there, so a second coarse mesh checks that correction. With unscreened exchange a metal's shear constants may be further off."], "values": {"bulk_modulus_in_GPa": 110, "shear_modulus_in_GPa": 55, "Young's_modulus_in_GPa": 141}, "structure": {"cell": {"a": 6.591}, "sites": [["Lu", "4a", 0, 0, 0], ["Pt", "4c", 0.25, 0.25, 0.25], ["Bi", "4b", 0.5, 0.5, 0.5]], "relaxed_in": "r²SCAN0", "starting_structure": "a calculated one from the Materials Project"}, "notes_on_the_results": {"notes": ["Elastic constants in GPa (atoms relaxed under strains of about 2%): C₁₁ = 177, C₁₂ = 76.7, C₄₄ = 58.2.", "A polycrystal, by Hill's mean: bulk modulus 110 GPa, shear modulus 54.9 GPa, Young's modulus 141 GPa, Poisson's ratio 0.29.", "With 512 k-points on the coarse mesh in place of 343, the bulk and shear moduli are 110 and 54.7 GPa, and single strains' stiffnesses move by up to 1%.", "Held at r²SCAN0's lattice and not its own, and with its atoms relaxed, r²SCAN gives a bulk modulus of 110 GPa and a shear modulus of 48.5 GPa."], "on_the_method": {"caveats": ["With 512 k-points on the coarse mesh in place of 343, the bulk and shear moduli are 110 and 54.7 GPa, and single strains' stiffnesses move by up to 1%."]}}, "run_times": {"this_calculation": ["r²SCAN relaxation in a fixed cell for the elastic constants (3 atoms, 16×16×16 k-mesh, 1 step): 21 s on 4 vCPUs (AMD EPYC).", "r²SCAN relaxation in a fixed cell for the elastic constants, 2 runs (3 atoms, 16×16×16 k-mesh, 5 steps): 90 s to 2.1 min each on 16 vCPUs.", "r²SCAN0 relaxation in a fixed cell for the elastic constants (3 atoms, 7×7×7 k-mesh, 3 steps): 38 s on 16 vCPUs (Intel Xeon).", "r²SCAN0 relaxation in a fixed cell for the elastic constants (3 atoms, 7×7×7 k-mesh, 4 steps): 5.2 min on 16 vCPUs (AMD EPYC).", "r²SCAN single point for the elastic constants, 4 runs (3 atoms): from 7 s (7×7×7 k-mesh) to 8 s (8×8×8 k-mesh) on 4 vCPUs (AMD EPYC), summing to 30 s.", "r²SCAN single point for the elastic constants, 2 runs (3 atoms, 16×16×16 k-mesh): 43 to 49 s each on 4 vCPUs (AMD EPYC).", "r²SCAN0 single point for the elastic constants (3 atoms, 8×8×8 k-mesh): 28 s on 16 vCPUs (AMD EPYC).", "r²SCAN0 single point for the elastic constants (3 atoms, 8×8×8 k-mesh): 92 s on 16 vCPUs (Intel Xeon).", "Together these used 3.2 vCPU-hours."]}}